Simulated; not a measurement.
{"formula": "PdCu2", "space_group": "I4/mmm", "property": "optical response and colour of a metal", "method": {"name": "r²SCAN", "program": "dft", "known_error": "In our tests on 21 metals, its reflectance near 633 nm missed the measured one by 4 percentage points in the median, but by 19 to 28 in copper, TiN and AuAl₂, and in an earlier test by 38 in VN."}, "notes": ["The spectrum is that of independent particles, without local fields or spin–orbit coupling. The free electrons' damping isn't calculated, but taken as 0.1 eV. The transitions between bands are smeared by 0.1 eV, and their lifetimes, which would smooth peaks and dips, are left out.", "A reflectance is a flat surface's at normal incidence, and the colour is that of its mirror reflection in daylight. They and ε are means over polarisations. The film is free-standing and has that mean ε, and the sunlight is AM1.5G. The sphere is far smaller than the wavelength, and a value for a range is a mean over photon energy.", "r²SCAN puts the filled d bands of Cu too high, so any transitions from them begin too low, in a true metal by some tenths of an eV.", "The lowest plasmon is taken as the first energy at which ε₁ rises through zero with an ε₂ under 2, or under 5 if that zero is sharp."], "structure": {"cell": {"a": 2.932, "c": 8.812}, "sites": [["Pd", "2a", 0, 0, 0], ["Cu", "4e", 0, 0, 0.324]], "relaxed_in": "r²SCAN", "starting_structure": "a calculated one, made by putting other elements into a structure from the Materials Project or the Crystallography Open Database and relaxing it with the learned potential PET-OMat"}, "values": {"unscreened_plasma_energy_of_free_electrons_eV": 6.72, "least_unscreened_plasma_energy_over_polarisations_eV": 6.45, "polarisation_of_plasmon_and_onset": "along c", "lowest_plasmon_eV": null, "interband_onset_eV": null, "reflectance_percent": {"450 nm": 57, "550 nm": 62, "633 nm": 64, "650 nm": 65}, "permittivity_at_633_nm": {"ε1": -9.4, "ε2": 16}, "interband_ε2": {"0.5 eV": 8.4, "0.75 eV": 22, "1 eV": 35, "1.25 eV": 30, "1.5 eV": 22, "2 eV": 15, "3 eV": 9.2, "5 eV": 5.0}, "plasmonic_quality_−ε1/ε2_at_633_nm": 0.58, "colour_CIELAB": {"L*": 83, "a*": 0, "b*": 5, "C*": 5}, "sunlight_absorbed_by_an_opaque_piece_percent": 32, "daylight_through_a_10_nm_film_percent": 28, "width_of_hyperbolic_range_eV": 0.0, "absorption_of_a_small_sphere_in_water_um2_per_um3": {"400 to 700 nm": 21, "700 to 1350 nm": 4.3}, "mean_interband_ε2_from_800_to_2500_nm": 25}, "ground_state": {"method": "r²SCAN", "program": "dft", "energy_above_hull_meV_per_atom": 14, "magnetic_order": "none"}, "notes_on_the_results": {"notes": ["The free electrons' plasma energy is 6.72 eV (6.4 across c and 7.2 along c). The plasmon is given for light polarised along c, where the crystal conducts best. That polarisation's ε₁ first rises through zero at 7.15 eV, but with an ε₂ of 2.4 that is too damped to count as a plasmon. With such a loss a zero counts only if its width is under a fifth of its energy, and this one's width is 4.32 eV. That polarisation has no plasmon up to 24 eV.", "Up to 8 eV, the mean ε₂ of the transitions between bands has a local peak of 34 at 1.0 eV. For light polarised along c, the ε₂ of the transitions between bands is already over 1 at 0.3 eV, the lowest energy that is looked at, so no onset is given.", "At 633 nm, depending on the polarisation, it reflects 63% across c and 67% along c, a contrast of 5 points by the unrounded values.", "The absorption of a small sphere of it in water has no strong, clear peak between 0.5 and 5 eV, but rises to 75 μm² per μm³ by 5 eV. The sphere's plasmon needs ε₁ near −3.5 and a small ε₂.", "From 5.03 eV to 5.36 eV, ε₁ is negative for one polarisation and positive for another. But to count as hyperbolic it has to be larger in size than ε₂ in both, and no such range is 0.05 eV wide. Within that stretch it comes nearest at 5.20 eV, where ε is 0.95 + 5.3i across c and −1.4 + 5.7i along c.", "The remaining notes are on the crystal's structure and ground state.", "Another structure of this formula, one from Alexandria in space group C2/m, lies 8 meV per atom below the crystal."]}, "run_times": {"this_property": ["r²SCAN single point with independent-particle optics (3 atoms, 1,728 k-points, 47 bands, k·p interpolation between the k-points): 29 s on 4 vCPUs (AMD EPYC)."]}}